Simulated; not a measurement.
{"formula": "Ca6Au5Ga", "space_group": "Immm", "property": "optical response and colour of a metal", "method": {"name": "r²SCAN", "program": "dft", "known_error": "In our tests on 21 metals, its reflectance near 633 nm missed the measured one by 4 percentage points in the median, but by 19 to 28 in copper, TiN and AuAl₂, and in an earlier test by 38 in VN."}, "notes": ["The spectrum is that of independent particles, without local fields or spin–orbit coupling. The free electrons' damping isn't calculated, but taken as 0.1 eV. The transitions between bands are smeared by 0.1 eV, and their lifetimes, which would smooth peaks and dips, are left out.", "A reflectance is a flat surface's at normal incidence, and the colour is that of its mirror reflection in daylight. They and ε are means over polarisations. The film is free-standing and has that mean ε, and the sunlight is AM1.5G. The sphere is far smaller than the wavelength, and a value for a range is a mean over photon energy. The dip is the lowest clear local minimum from 390 to 750 nm, and its place is only rough.", "r²SCAN puts the filled d bands of Au too high, so any transitions from them begin too low, in a true metal by some tenths of an eV.", "The lowest plasmon is taken as the first energy at which ε₁ rises through zero with an ε₂ under 2, or under 5 if that zero is sharp. The strongest peak of energy loss can lie far higher. Over 8 eV ε₁ often grazes zero, so the plasmon can be many eV wide, and another zero could have counted. Its energy hasn't been tested against measurement."], "structure": {"cell": {"a": 5.095, "b": 7.231, "c": 15.357}, "sites": [["Ca", "4g", 0, 0.2482, 0], ["Ca", "8l", 0, 0.2503, 0.3321], ["Au", "2b", 0, 0.5, 0.5], ["Au", "4i", 0, 0, 0.1667], ["Au", "4j", 0.5, 0, 0.3376], ["Ga", "2c", 0.5, 0.5, 0]], "relaxed_in": "r²SCAN", "starting_structure": "a calculated one from the Alexandria database"}, "values": {"unscreened_plasma_energy_of_free_electrons_eV": 5.42, "least_unscreened_plasma_energy_over_polarisations_eV": 4.68, "polarisation_of_plasmon_and_onset": "along b", "lowest_plasmon_eV": 10.88, "interband_onset_eV": null, "reflectance_percent": {"450 nm": 31, "550 nm": 61, "633 nm": 78, "650 nm": 80}, "permittivity_at_633_nm": {"ε1": -8.1, "ε2": 3.5}, "dip_in_reflectance": {"wavelength_nm": 470, "reflectance_percent": 29}, "interband_ε2": {"0.5 eV": 94, "0.75 eV": 39, "1 eV": 15, "1.25 eV": 8.3, "1.5 eV": 5.0, "2 eV": 3.0, "3 eV": 6.7, "5 eV": 4.8}, "plasmonic_quality_−ε1/ε2_at_633_nm": 2.3, "colour_CIELAB": {"L*": 82, "a*": 8, "b*": 32, "C*": 33}, "sunlight_absorbed_by_an_opaque_piece_percent": 27, "daylight_through_a_10_nm_film_percent": 66, "width_of_hyperbolic_range_eV": 0.0, "absorption_of_a_small_sphere_in_water_um2_per_um3": {"400 to 700 nm": 42, "700 to 1350 nm": 2.9}, "mean_interband_ε2_from_800_to_2500_nm": 26}, "ground_state": {"method": "r²SCAN", "program": "dft", "energy_above_hull_meV_per_atom": 46, "magnetic_order": "none"}, "notes_on_the_results": {"notes": ["The free electrons' plasma energy is 5.42 eV (5.3 along a, 6.1 along b and 4.7 along c). The plasmon is given for light polarised along b, where the crystal conducts best. That polarisation's ε₁ first rises through zero at 2.47 eV, but with an ε₂ of 4.1 that is too damped to count as a plasmon. With such a loss a zero counts only if its width is under a fifth of its energy, and this one's width is 0.61 eV. The lowest zero that is sharp, or has little loss, is the plasmon at 10.88 eV.", "Up to 8 eV, the mean ε₂ of the transitions between bands has local peaks of 6.7 at 3.0 eV and 5.2 at 5.2 eV. For light polarised along b, the ε₂ of the transitions between bands is already over 1 at 0.3 eV, the lowest energy that is looked at, so no onset is given. A clear window, in which it stays under 1 just above the plasmon, is looked for only where the plasmon lies under 5 eV.", "At 633 nm, depending on the polarisation, it reflects 81% along a, 75% along b and 79% along c, a contrast of 6 points.", "Between 0.5 and 5 eV, a small sphere of it in water absorbs with its most prominent peak at 2.33 eV, where its cross-section for each volume is 75 μm² per μm³ and ε is −3.6 + 2.8i for the polarisation that absorbs most. The sphere's plasmon needs ε₁ near −3.5 and a small ε₂.", "From 2.75 eV to 3.06 eV, ε₁ is negative for one polarisation and positive for another, and that is the widest of several such stretches. But to count as hyperbolic it has to be larger in size than ε₂ in both, and no such range is 0.05 eV wide. Within that stretch it comes nearest at 2.89 eV, where ε is 1.7 + 6.6i along a, −1.8 + 7.4i along b and 0.35 + 5.8i along c.", "The remaining notes are on the crystal's structure and ground state.", "The crystal's relaxation began in space group C2/m with 12 atoms in the primitive cell, and ended within 0.03 Å of the higher symmetry of space group Immm."]}, "run_times": {"this_property": ["r²SCAN single point with independent-particle optics (12 atoms, 192 k-points, 96-point k-mesh for the optics, 195 bands, k·p interpolation between the k-points): 59 s on 16 vCPUs (AMD EPYC)."]}}